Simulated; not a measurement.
{"formula": "ScFeRh2", "space_group": "P4/mmm", "property": "electric field gradients and quadrupole couplings", "method": {"name": "r²SCAN", "program": "dft", "known_error": "In our tests on 74 crystals, none a known magnet or with a U, 83 quadrupole couplings lay typically 10% from the measured ones, but small ones can be far off, and in four salts with nearly degenerate d orbitals Fe's Mössbauer splittings were mostly 1.6 to 3 times too large."}, "notes": ["The gradients are for atoms at rest. Vzz is the tensor's principal value of largest size. A coupling is the size of eQVzz/h, for the isotope's tabulated quadrupole moment Q (Stone, IAEA, INDC(NDS)-0833, 2021).", "The gradients are those of the magnetic state, whose order, uneven filling of the orbitals or slight distortion can give a site a gradient or an asymmetry that the structure's symmetry forbids. Where it makes a site's atoms differ, the largest is given. An NQR line leaves out the hyperfine field of that order, which would split it.", "The remaining notes are on the crystal's structure and ground state.", "r²SCAN puts the magnetic metals Cr, Fe and Co too low in energy beside many of their compounds, so one that has been made can seem unstable, most of all where that element is among its competing phases.", "r²SCAN can give a metal moments that are too large, or that the real one lacks, and can choose the wrong order."], "caution": "Some of these results are doubtful; see the notes after them.", "values": {"sites": {"Sc": {"Vzz_1e21_V_per_m2": 0.27, "asymmetry": 0.0, "Vzz_axis": "along c", "isotope": "45Sc", "quadrupole_coupling_size_MHz": 1.44, "highest_NQR_line_MHz": 0.308}, "Fe": {"Vzz_1e21_V_per_m2": -1.61, "asymmetry": 0.0}, "Rh": {"Vzz_1e21_V_per_m2": -7.71, "asymmetry": 0.08}}}, "structure": {"cell": {"a": 4.301, "c": 3.196}, "sites": [["Sc", "1a", 0, 0, 0], ["Fe", "1c", 0.5, 0.5, 0], ["Rh", "2e", 0, 0.5, 0.5]], "relaxed_in": "r²SCAN", "starting_structure": "a calculated one from the Alexandria database"}, "ground_state": {"method": "r²SCAN", "program": "dft", "energy_above_hull_meV_per_atom": 35, "magnetic_order": "antiferromagnetic", "kind_of_order_is_decided_in_this_method": false}, "notes_on_the_results": {"notes": ["At Fe and Rh, a coarser mesh of k-points may change the gradient by up to a quarter, or by 0.04 × 10²¹ V/m² where it is small.", "The remaining notes are on the crystal's structure and ground state.", "The magnetic order is undecided, since the lowest states are too close to rank with confidence."]}, "run_times": {"this_property": ["r²SCAN single point with electric field gradients, 2 runs (8 atoms, spin-polarised): 33 s (3,328 k-points) and 44 s (1,620 k-points) on 16 vCPUs."]}}